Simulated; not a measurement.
{"formula": "RhAuSn4", "space_group": "Pbam", "property": "orbital make-up of the electronic states", "method": {"name": "r²SCAN, with Löwdin's projections of the states", "program": "our DFT code", "known_error": "In our tests on 61 crystals, our DFT code and VASP agreed within 0.05 eV on a centre and 1 point on a share nine times in ten, but another choice of orbitals often changes a share by 10 to 60% of itself, and typically moves a centre by 0.1 eV, or by 0.3 for an early metal's d and 0.7 for a metal's p."}, "notes": ["Our DFT code projects the states on free atoms' orbitals, made orthogonal by Löwdin's method, and our own script averages over energy, so counts and shares are approximate.", "A shell's centre is the mean energy of the middle 80% of its filled states, over all its element's atoms, and its marks are the means around their 10% and 90% points. Its count includes its share of the bonds, so a formally empty shell has one too.", "Energies are from the Fermi level, and states are counted down to −12 eV, or −17 for Sn 5s and Sn 5p. A shell may have gaps between its marks, so its centre is a mean and needn't be a level. Weight in a distant band can pull a mark far out, and the centre too.", "Densities of states are of both spins, and are converged to about 5%, except beside narrow peaks and in dips. Those at the Fermi level are averaged over about 0.1 eV, so beside a steep edge they take in its tail.", "The rest of the states lies in shells that aren't named, such as most elements' outer s, or in no orbital, as between the atoms. Most metals' empty p shells aren't projected on, so their neighbours' counts and shares take in part of that weight.", "These states are calculated without spin–orbit coupling, which would split Au 5d and Sn 5p.", "The remaining notes are on the crystal's structure and ground state.", "r²SCAN puts grey tin, the reference for Sn, about 0.1 eV per atom too far below white tin, the metal (against the real difference in Mehl et al., arXiv:2010.07168). So a metal's formation energy can be about 0.1 eV too high for each Sn atom, as our fit to measured intermetallics also finds, with a wide scatter. That changes its energy above the hull only where elemental Sn is a competing phase."], "caution": "The crystal's structure or ground state is in some doubt; see the notes after the results.", "structure": {"cell": {"a": 7.22, "b": 7.3, "c": 5.089}, "sites": [["Rh", "2a", 0, 0, 0], ["Au", "2d", 0, 0.5, 0.5], ["Sn", "4g", 0.1559, 0.3578, 0], ["Sn", "4h", 0.1455, 0.1282, 0.5]], "relaxed_in": "r²SCAN", "starting_structure": "a calculated one from the Alexandria database"}, "values": {"filled_shells": {"Rh 4d": {"electrons_per_atom": 8.5, "centre_eV": -2.43, "lower_mark_eV": -4.2, "upper_mark_eV": -1.3}, "Au 5d": {"electrons_per_atom": 9.6, "centre_eV": -5.32, "lower_mark_eV": -6.7, "upper_mark_eV": -3.9}, "Sn 5s": {"electrons_per_atom": 1.5, "centre_eV": -7.23, "lower_mark_eV": -10.2, "upper_mark_eV": -2.0}, "Sn 5p": {"electrons_per_atom": 2.5, "centre_eV": -3.55, "lower_mark_eV": -8.1, "upper_mark_eV": -0.8}}, "states_at_the_fermi_level_per_eV_per_atom": 0.32, "mean_states_per_eV_per_atom_in_ranges_from_the_fermi_level": {"−1.5 to 0 eV": 0.49, "−0.3 to 0 eV": 0.27, "0 to 0.3 eV": 0.33, "0 to 1.5 eV": 0.37}, "shares_at_the_fermi_level_percent": {"Sn 5p": 53, "Rh 4d": 24, "Sn 5s": 13, "Au 5d": 4, "the rest": 6}, "states_at_the_fermi_level_per_eV_per_atom_of_its_element": {"Rh 4d": 0.47, "Au 5d": 0.074, "Sn 5s": 0.063, "Sn 5p": 0.26}}, "ground_state": {"method": "r²SCAN", "program": "our DFT code", "energy_above_hull_meV_per_atom": 90, "magnetic_order": "none"}, "notes_on_the_results": {"notes": ["Within 1.5 eV of the Fermi level the density of states, per eV and atom and averaged over about 0.1 eV, is highest (0.79) at −1.45 eV. Within 1.5 eV of the Fermi level it is lowest (0.25) at −0.20 eV.", "The remaining notes are on the crystal's structure and ground state.", "Another structure of this formula, one from Alexandria in space group P4/mmm, lies 66 meV per atom below the crystal."]}, "run_times": {"this_property": ["Our DFT code, r²SCAN single point with density of states (12 atoms, 175 k-points, 1,053-point k-mesh for the density of states): 38 s on 16 vCPUs (Intel Xeon)."]}}